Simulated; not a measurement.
{"formula": "NiRhPtSn", "space_group": "F-43m", "property": "magnetic ground state among collinear orders", "method": {"name": "r²SCAN", "program": "dft", "known_error": "On metals of V to Ni other than oxides and halides in our tests, it told rightly whether a magnet has a net moment or is an antiferromagnet in 82 of 96, made strong magnets' net moments 14% too large on average, and gave moments to 13 of 22 that have no magnetic order. Its competing phases and elements may have used any of our builds. Put on one zero, their energies agreed within 0.13 meV per atom in nine of ten, but about one magnetic run in fifty ended in another state."}, "notes": ["The moments are spins alone, and a site's is that within a sphere whose radius is about 0.4 of its atom's shortest bond.", "The values with spin–orbit coupling rest on a further run, with no atom moved and the spins started along c. All the others leave it out.", "Moments that are too large can reverse the polarisation's sign, as they do in iron.", "In our tests r²SCAN made most magnetic metals' net moments too large, a few by over half. A weak moment can be several times too large, and even a large one may not be real."], "caution": "Some of these results are doubtful; see the notes after them.", "values": {"magnetic_order": "ferromagnetic", "kind_of_order_is_decided_in_this_method": false, "net_moment_μB_per_formula_unit": 0.37, "magnetisation_T": 0.072, "site_moments_μB": {"Ni": 0.59, "Rh": -0.13, "Pt": -0.04}, "spin_polarisation_at_fermi_level_percent": -65, "with_spin_orbit": {"sizes_of_spin_moments_μB": {"Ni": 0.56}, "net_spin_moment_μB_per_formula_unit": 0.37}, "without_it_on_the_same_k_points": {"sizes_of_spin_moments_μB": {"Ni": 0.59}, "net_spin_moment_μB_per_formula_unit": 0.36}, "list_of_orders": [{"order": "parallel spins", "energy_meV_per_magnetic_atom": 0}, {"order": "spins opposed in half of the Ni–Ni pairs at 4.38 Å and all at 6.20 Å", "energy_meV_per_magnetic_atom": 2.0}, {"order": "spins opposed in 2/3 of the Ni–Ni pairs at 4.38 Å and 1/3 at 6.20 Å", "energy_meV_per_magnetic_atom": 11.5}, {"order": "spins opposed in 2/3 of the Ni–Ni pairs at 4.38 Å and none at 6.20 Å (0.5 μB on Ni)", "energy_meV_per_magnetic_atom": 12.5}]}, "structure": {"cell": {"a": 6.198}, "sites": [["Ni", "4a", 0, 0, 0], ["Rh", "4c", 0.25, 0.25, 0.25], ["Pt", "4d", 0.75, 0.75, 0.75], ["Sn", "4b", 0.5, 0.5, 0.5]], "relaxed_in": "r²SCAN", "starting_structure": "a calculated one from the Alexandria database"}, "ground_state": {"method": "r²SCAN", "program": "dft", "energy_above_hull_meV_per_atom": 87}, "notes_on_the_results": {"notes": ["By their coarse meshes of k-points, the list's energies can be several meV off.", "The polarisation is averaged over about 0.1 eV, and is negative since it favours the minority spin.", "The magnetic order is undecided, since the lowest states are too close to rank with confidence. One of them has opposed spins and no net moment, and the values are for another.", "This is the lowest state found from five collinear starts. The list's distances and energies, per Ni, are from rougher runs with fewer k-points, on the structure relaxed from parallel spins. With the two compared states relaxed and with the full k-points, the best other state lies 2.9 meV per Ni higher. The list leaves out the state without moments, which lies at +16.1."]}}